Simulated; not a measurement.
{"formula": "LaAlO3", "space_group": "Pm-3m", "property": "lattice thermal conductivity", "of": {"temperature_K": 300}, "method": {"name": "harmonic phonons by finite displacements in r²SCAN", "program": "Our DFT code for the forces and phonopy 4.13 for the interpolation, with our own scripts for the force constants and sums", "known_error": "In our tests of r²SCAN, 11 of 136 crystals with a measured structure had an imaginary mode, and in 7 crystals whose lowest mode was at 20i to 73i cm⁻¹, VASP's lay within 9 cm⁻¹ of it."}, "notes": ["The remaining notes are on the crystal's structure and ground state.", "A measured crystal that otherwise matches it is reported with a distortion to a lower symmetry, which the calculated one lacks.", "The gap in r²SCAN is typically 20 to 30% too narrow, by our tests."], "caution": "Some of these results are doubtful; see the notes after them.", "structure": {"cell": {"a": 3.787}, "sites": [["La", "1a", 0, 0, 0], ["Al", "1b", 0.5, 0.5, 0.5], ["O", "3c", 0, 0.5, 0.5]], "relaxed_in": "r²SCAN", "starting_structure": "a calculated one from the Materials Project"}, "values": {"conductivity_W_per_m_K": null}, "measured": ["The measured thermal conductivity of the lattice is 11.5 W/(m K), near room temperature, by the heated-bar method, on a single crystal, for the crystal whose published structure has space group R-3c (Stanimirovic et al., Journal of Materials Research, 2001).", "Defects scatter too, so a real sample's value tends to lie below a perfect crystal's."], "ground_state": {"method": "r²SCAN", "program": "our DFT code", "energy_above_hull_meV_per_atom": 0, "magnetic_order": "none"}, "notes_on_the_results": {"notes": ["No conductivity was calculated, since the Boltzmann equation needs every phonon to be real.", "There are imaginary modes at 2 of the 20 wavevectors that were calculated. The lowest calculated mode is 106i cm⁻¹ at R. It has 100% of its kinetic energy on O. O moves furthest. So the crystal would distort at 0 K, unless zero-point motion prevents it. Heat can make such a structure stable, which harmonic phonons can't show."]}, "run_times": {"this_property": ["Our DFT code, r²SCAN single point, 24 runs: from 2 s (5 atoms, 6×6×6 k-mesh) to 26 s (15 atoms, 72 k-points) on 4 vCPUs, summing to 4.7 min.", "Our DFT code, r²SCAN single point, 43 runs (30 atoms, 36 k-points): 8 to 21 s each on 16 vCPUs, summing to 8.0 min.", "Our DFT code, r²SCAN DFPT permittivity and Born charges with their ground state (5 atoms, 256 k-points): 8 s on 4 vCPUs (AMD EPYC).", "phonopy, phonon spectrum and thermal properties from given force constants (5 atoms): 8 s on 4 vCPUs (AMD EPYC).", "phonopy, phonon density of states from given force constants (5 atoms): 7 s on 4 vCPUs (AMD EPYC).", "Together these used 2.5 vCPU-hours."]}}